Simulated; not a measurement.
{"formula": "GaAl3O6", "space_group": "P-1", "property": "core-level binding energy in X-ray photoemission", "of": {"line": "Al 2p3/2"}, "method": {"name": "HSE06 without the valence electrons' spin–orbit coupling, with a core electron taken out of one atom in a supercell of 80 atoms, and the valence electrons relaxed (ΔSCF)", "program": "dft", "known_error": "In our tests without moments, this calculation in HSE06 missed 25 measured lines of B to Ti by 0.45 eV on average, mostly on the low side."}, "notes": ["The hole leaves the supercell charged. The DFT code adds 0.71 eV for its periodic images, with the electrons' permittivity of 3.1 to 3.2 that it gives in r²SCAN.", "Counted from the valence band's top, an energy tells as much of that top as of the atom's charge, and a spectrum that is counted from the Fermi level would lie higher.", "The sites of Al are numbered as the structure lists them, and a value without a site is the mean over its atoms.", "The energies are the calculation's own, with no measured line to set their scale. In the supercell, the DFT code's search for a lower state of the electrons was off. Satellites, vibrations and surfaces are left out.", "The remaining notes are on the crystal's structure and ground state.", "The gap in r²SCAN is typically 20 to 30% too narrow, by our tests."], "values": {"binding_energy_from_the_valence_band_top_eV": 71.23, "binding_energy_from_the_valence_band_top_by_site_eV": {"Al1": 71.14, "Al2": 71.28, "Al3": 71.28}, "counted_from": "the valence band's top"}, "structure": {"cell": {"a": 5.67, "b": 5.864, "c": 6.13, "alpha": 76.17, "beta": 76.28, "gamma": 89.99}, "sites": [["Ga", "2i", 0.2041, 0.2051, 0.181], ["Al", "2i", 0.2035, 0.7043, 0.1822], ["Al", "2i", 0.3173, 0.0799, 0.6822], ["Al", "2i", 0.3179, 0.579, 0.6813], ["O", "2i", 0.1093, 0.3299, 0.6803], ["O", "2i", 0.1165, 0.8329, 0.6678], ["O", "2i", 0.2577, 0.5078, 0.003], ["O", "2i", 0.2586, 0.9907, 0.0034], ["O", "2i", 0.433, 0.6613, 0.3453], ["O", "2i", 0.4389, 0.1643, 0.3518]], "relaxed_in": "r²SCAN", "starting_structure": "an ordered model of a disordered alloy, made by putting other elements into a structure from the Materials Project or the Crystallography Open Database and relaxing it with the learned potential PET-OMat"}, "ground_state": {"method": "r²SCAN", "program": "dft", "energy_above_hull_meV_per_atom": 12, "magnetic_order": "none"}, "notes_on_the_results": {"notes": ["The same calculation in plain r²SCAN gives a mean of 73.64 eV. Part of that difference is the core's own, and alike in all of the element's crystals."]}, "run_times": {"this_property": ["HSE06 single point (20 atoms, 24 k-points): 15 s on 16 vCPUs (AMD EPYC).", "r²SCAN DFPT permittivity and Born charges with their ground state (20 atoms, 48 k-points, further k-points of its own for the field's response): 11 s on 16 vCPUs (AMD EPYC).", "pydefect, image-charge correction: 2 s on 4 vCPUs (Intel Xeon).", "HSE06 ΔSCF core-level binding energy from a ground state and a spin-polarised core-hole run, 3 runs (80 atoms, 6 k-points): 32 to 34 min each on 16 vCPUs (AMD EPYC), summing to 99 min.", "r²SCAN single point (20 atoms, 24 k-points): 6 s on 4 vCPUs (AMD EPYC).", "r²SCAN ΔSCF core-level binding energy from a ground state and a spin-polarised core-hole run, 3 runs (80 atoms, 6 k-points): 58 to 77 s each on 16 vCPUs (AMD EPYC), summing to 3.2 min.", "Together these used 28 vCPU-hours."]}}